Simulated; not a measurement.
{"formula": "NiCu5Zn4", "space_group": "P4/mmm", "property": "optical response and colour of a metal", "method": {"name": "r²SCAN", "program": "dft", "known_error": "In our tests on 21 metals, its reflectance near 633 nm missed the measured one by 4 percentage points in the median, but by 19 to 28 in copper, TiN and AuAl₂, and in an earlier test by 38 in VN."}, "notes": ["The spectrum is that of independent particles, without local fields or spin–orbit coupling. The free electrons' damping isn't calculated, but taken as 0.1 eV. The transitions between bands are smeared by 0.1 eV, and their lifetimes, which would smooth peaks and dips, are left out.", "A reflectance is a flat surface's at normal incidence, and the colour is that of its mirror reflection in daylight. They and ε are means over polarisations. The film is free-standing and has that mean ε, and the sunlight is AM1.5G. The sphere is far smaller than the wavelength, and a value for a range is a mean over photon energy.", "r²SCAN puts the filled d bands of Cu too high, so any transitions from them begin too low, in a true metal by some tenths of an eV. These are the figures of the magnetic order that is given, and can change much with that order. The plasma energy and colour can be far off if the moments are false.", "The lowest plasmon is taken as the first energy at which ε₁ rises through zero with an ε₂ under 2, or under 5 if that zero is sharp. The strongest peak of energy loss can lie far higher. Over 8 eV ε₁ often grazes zero, so the plasmon can be many eV wide, and another zero could have counted. Its energy hasn't been tested against measurement."], "caution": "The crystal's structure or ground state is in some doubt; see the notes after the results.", "values": {"unscreened_plasma_energy_of_free_electrons_eV": 7.78, "least_unscreened_plasma_energy_over_polarisations_eV": 7.55, "polarisation_of_plasmon_and_onset": "none, as they are those of the mean ε", "lowest_plasmon_eV": 13.51, "interband_onset_eV": null, "reflectance_percent": {"450 nm": 51, "550 nm": 81, "633 nm": 83, "650 nm": 83}, "permittivity_at_633_nm": {"ε1": -19, "ε2": 9.3}, "interband_ε2": {"0.5 eV": 65, "0.75 eV": 39, "1 eV": 25, "1.25 eV": 20, "1.5 eV": 16, "2 eV": 8.0, "3 eV": 6.6, "5 eV": 6.8}, "plasmonic_quality_−ε1/ε2_at_633_nm": 2.1, "colour_CIELAB": {"L*": 91, "a*": -6, "b*": 21, "C*": 22}, "sunlight_absorbed_by_an_opaque_piece_percent": 21, "daylight_through_a_10_nm_film_percent": 40, "width_of_hyperbolic_range_eV": 0.0, "absorption_of_a_small_sphere_in_water_um2_per_um3": {"400 to 700 nm": 28, "700 to 1350 nm": 2.1}, "mean_interband_ε2_from_800_to_2500_nm": 30}, "structure": {"cell": {"a": 2.897, "c": 14.427}, "sites": [["Ni", "1a", 0, 0, 0], ["Cu", "1d", 0.5, 0.5, 0.5], ["Cu", "2h", 0.5, 0.5, 0.093], ["Cu", "2h", 0.5, 0.5, 0.2952], ["Zn", "2g", 0, 0, 0.1914], ["Zn", "2g", 0, 0, 0.3979]], "relaxed_in": "r²SCAN", "starting_structure": "a calculated one from the Alexandria database"}, "ground_state": {"method": "r²SCAN", "program": "dft", "energy_above_hull_meV_per_atom": 55, "magnetic_order": "ferromagnetic", "kind_of_order_is_decided_in_this_method": false}, "notes_on_the_results": {"notes": ["The free electrons' plasma energy is 7.78 eV (7.9 across c and 7.6 along c). The mean ε₁ first rises through zero at 3.64 eV, but with an ε₂ of 7.8 that is too damped to count as a plasmon. The lowest zero that is sharp, or has little loss, is the plasmon at 13.51 eV.", "Up to 8 eV, the mean ε₂ of the transitions between bands has a local peak of 11 at 4.2 eV. It is already over 1 at 0.3 eV, the lowest energy that is looked at, so no onset is given. A clear window, in which it stays under 1 just above the plasmon, is looked for only where the plasmon lies under 5 eV.", "At 633 nm, depending on the polarisation, it reflects 82% across c and 85% along c, a contrast of 3 points.", "Between 0.5 and 5 eV, a small sphere of it in water absorbs with its most prominent peak at 2.72 eV, where its cross-section for each volume is 58 μm² per μm³ and ε is −3.1 + 4.9i for the polarisation that absorbs most. By 5 eV that cross-section has risen further, to 79. The sphere's plasmon needs ε₁ near −3.5 and a small ε₂.", "From 3.88 eV to 4.12 eV, ε₁ is negative for one polarisation and positive for another, and that is the widest of several such stretches. But to count as hyperbolic it has to be larger in size than ε₂ in both, and no such range is 0.05 eV wide. Within that stretch it comes nearest at 4.03 eV, where ε is −0.74 + 10i across c and 0.87 + 11i along c.", "The remaining notes are on the crystal's structure and ground state.", "The magnetic order is undecided, since the lowest states are too close to rank with confidence. DFT often gives a metal weak moments that the real one lacks, so this one's may not be real."]}, "run_times": {"this_property": ["r²SCAN single point with independent-particle optics (10 atoms, 784 k-points, 129 bands, k·p interpolation between the k-points, spin-polarised): 1.9 min on 16 vCPUs (AMD EPYC)."]}}